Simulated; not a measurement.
{"subject": "Segregation of P to the coincidence interface of Ir(111) with O-terminated α-quartz SiO2(0001)", "series": ["Guests at the coincidence interface of Ir(111) with O-terminated α-quartz SiO2(0001), in which the guest changes", "P at the interfaces of Ir (fcc), in which the other material or the faces that meet changes"], "method": "Plane-wave PAW r²SCAN, at a cutoff of 570 eV, with no spin–orbit coupling, zero-point energy or entropy. The periodic cell has 146 sites and one guest for every 0.83 nm² of the interface, 9.8 Å from its images. Its size is fixed, and its second interface, whose atoms are held, is 12.7 Å away across the Ir. The learned potential PET-MAD proposed forms at the interface from 100 starts. r²SCAN relaxed 8 of those forms, mostly the likeliest to be lowest. The perfect crystal, in a cell of 108 sites, was searched likewise. The starts had the guest both on sites and in holes, and an atom that it replaces goes to the perfect crystal. One of the forms at the interface came instead from our search for this guest's hops. A guest beside a vacancy wasn't tried, and a large one may lie lower there. Nor was it tried on the sites of the SiO2 or inside that, where it may lie lower. Relaxations ran to 0.015 eV/Å, looser than the program's default, on 6 k-points with a Gaussian smearing of 0.25 eV. Each energy is a single point on 31 k-points, at a smearing of 0.15 eV, with a search for lower electronic states, extrapolated to no smearing. In those the program solves a few k-points and interpolates to the rest, which isn't its default, and the search's trials take a coarser mesh. The other cells' meshes are about as dense. The other methods are such single points on r²SCAN's lowest structures, scaled to their own volume of Ir: PBEsol (510 eV, lengths × 0.9959) and RPBE (510 eV, lengths × 1.011). Neighbours are an element's atoms up to 1.25 times as far as its nearest. A segregation energy is a form's energy less that of the guest's lowest form in the perfect crystal, so a negative one means that the interface binds it. Whether the guest would dissolve or precipitate isn't tested.", "known_errors": "In our tests on 6 cases at interfaces, twice the area moved the lowest segregation energy by 0.04 eV on average (8% of the mean size, and at most 0.11 eV), and the change in the work of separation by 0.07 eV on average (8% of the mean size, and at most 0.18 eV). Harder searches on other potentials found a form over 0.05 eV lower, in the bulk or at the interface, in none of 20 random cases, and on the faces in 4 of 20. None of those tests had a compound wire or SiO2. ", "lab_check": "Too few measurements could be compared to pass or fail our segregation energies at interfaces. Against the only one, a loosely measured enthalpy at Al's interface with Al₂O₃, r²SCAN bound the guest too weakly, by 57% of the measured size.", "clean_interface": {"method": "r²SCAN", "surface_cells_of_wire_and_partner": [13, 4], "angle_between_their_shortest_lattice_vectors_deg": 13.9, "wire_strain_percent": 0, "partner_principal_strains_percent": [-0.4, -0.4], "wire_thickness_A": 12.7, "partner_thickness_A": 11.1, "wire_atoms_in_a_full_layer": 13, "wire_atoms_added_at_the_interface": 0, "wires_outer_layers": [{"atoms": 13, "spacing_from_the_partners_first_layer_A": 1.86}], "pairs_across_the_interface": {"Ir-O": {"shortest_A": 1.94, "within_2.48_A": {"pairs_per_nm2": 14.4, "mean_A": 2.1}}, "Ir-Si": {"shortest_A": 3.01, "within_3.02_A": {"pairs_per_nm2": 1.2, "mean_A": 3.01}}}, "work_of_parting_one_layer_within_the_wire_J_m2": 5.17, "bonds_that_the_partners_bare_face_formed_A": {"O-O": [1.6, 1.61, 1.61, 1.61]}, "partner": "Every layer of it has distorted, by 0.25 to 0.74 Å.", "found_by": "learned potentials' searches over translations and the number of the wire's atoms, with the lowest forms relaxed in r²SCAN. The orientation and termination were chosen, and the interface was kept sharp."}, "doubts": ["Some of these results are doubtful; see the notes after them."], "in_the_perfect_crystal": [{"form": "in place of Ir", "r²SCAN": {"site_without_the_guest": {"neighbours": "12 Ir at a mean 2.72 Å", "Voronoi_volume_A3": 14.2}, "guest_off_that_site_A": 0.43, "guest_to_neighbours_A": {"Ir": [2.42, 2.43, 2.44, 2.45, 2.72, 2.74, 2.75, 2.76]}, "guest_Voronoi_volume_A3": 14.0, "largest_move_of_the_host_A": 0.03, "guest_Bader_charge_e": 0.17}}, {"form": "interstitial", "r²SCAN": {"nearest_site_of_the_clean_cell_A": 1.92, "guest_to_neighbours_A": {"Ir": [2.18, 2.18, 2.18, 2.18, 2.18, 2.18]}, "guest_Voronoi_volume_A3": 10.3, "largest_move_of_the_host_A": 0.26, "guest_Bader_charge_e": 0.82, "above_the_lowest_eV": 1.87}}], "at_the_interface": [{"form": "interstitial, 0.7 Å from the plane, towards the SiO2", "such_places_per_nm2": 1.2, "r²SCAN": {"nearest_site_of_the_clean_cell_A": 1.17, "guest_to_neighbours_A": {"O": [1.55, 1.6]}, "guest_Voronoi_volume_A3": 10.6, "largest_move_of_the_host_A": 1.46, "guest_Bader_charge_e": 1.96, "segregation_energy_eV": -4.24}}, {"form": "interstitial, 0.8 Å from the plane, towards the SiO2", "such_places_per_nm2": 1.2, "r²SCAN": {"nearest_site_of_the_clean_cell_A": 1.4, "guest_to_neighbours_A": {"O": [1.58, 1.63]}, "guest_Voronoi_volume_A3": 10.5, "largest_move_of_the_host_A": 1.25, "guest_Bader_charge_e": 1.92, "segregation_energy_eV": -4.06}}, {"form": "interstitial, 0.8 Å from the plane, towards the SiO2", "such_places_per_nm2": 1.2, "r²SCAN": {"nearest_site_of_the_clean_cell_A": 1.31, "guest_to_neighbours_A": {"O": [1.59, 1.59]}, "guest_Voronoi_volume_A3": 10.1, "largest_move_of_the_host_A": 1.13, "guest_Bader_charge_e": 1.98, "segregation_energy_eV": -3.92}}, {"form": "interstitial, 0.6 Å from the plane, towards the SiO2", "such_places_per_nm2": 1.2, "r²SCAN": {"nearest_site_of_the_clean_cell_A": 0.87, "guest_to_neighbours_A": {"O": [1.56]}, "guest_Voronoi_volume_A3": 12.3, "largest_move_of_the_host_A": 1.12, "guest_Bader_charge_e": 1.25, "segregation_energy_eV": -3.49}}, {"form": "interstitial, 0.6 Å from the plane, towards the SiO2", "such_places_per_nm2": 1.2, "r²SCAN": {"nearest_site_of_the_clean_cell_A": 0.82, "guest_to_neighbours_A": {"O": [1.57]}, "guest_Voronoi_volume_A3": 12.3, "largest_move_of_the_host_A": 1.13, "guest_Bader_charge_e": 1.23, "segregation_energy_eV": -3.34}}, {"form": "interstitial, 0.7 Å from the plane, towards the SiO2", "such_places_per_nm2": 1.2, "r²SCAN": {"nearest_site_of_the_clean_cell_A": 1.31, "guest_to_neighbours_A": {"O": [1.57, 1.64]}, "guest_Voronoi_volume_A3": 10.5, "largest_move_of_the_host_A": 0.93, "guest_Bader_charge_e": 1.87, "segregation_energy_eV": -3.03}}], "lowest_form": {"segregation_energy_eV": {"r²SCAN": -4.24, "PBEsol": -3.73, "RPBE": -3.72}, "agreement": "The methods agree on the sign. In r²SCAN, PBEsol and RPBE the interface binds the guest. They span 0.52 eV, or 12% of the largest."}, "cohesion": {"method": "The cell is parted between its two materials by 13 Å of vacuum, with a dipole correction, and relaxed. The change in the work of separation is the guest's energy on the faces less that in its lowest form at the interface (Rice and Wang's measure), so a positive one strengthens it and a negative one embrittles it. This is ideal brittle parting, with no plasticity, and it matters only as far as the guest gathers there. r²SCAN relaxed 2 of the potential's forms on the faces. The two materials stay joined at the cell's second interface.", "lab_check": "This sort missed its lab check, of the sign of a guest's effect on adhesion. With the guest in the lowest form that counted on either face, r²SCAN (in some cases r²SCAN+rVV10) had the right sign in 12 of 13 cases where it lowers a measured adhesion, and in 6 of 11 where it raises one (3 of 11 before we found values on oxides' faces unsound, and stopped counting them). With the guest kept on the wire's face those were 9 of 13 and 9 of 11. Most of the measurements are loose, and a bare face can be far more reactive than a real one.", "doubts": ["The bare oxygen-rich face is far more reactive than a real one, and the lowest way of pairing its oxygens wasn't searched for.", "Some of these results are doubtful; see the notes after them."], "with_the_guest_on_the_face_of_the_wire": {"form": "added, 1.7 Å beyond the outermost plane of the face of Ir", "r²SCAN": {"guest_to_neighbours_A": {"Ir": [2.29, 2.29, 2.29]}, "largest_move_of_the_host_A": 0.11, "guest_Bader_charge_e": 0.22, "change_in_work_function_eV": -0.08, "segregation_energy_eV": -3.63}, "change_in_work_of_separation_eV_per_guest": {"r²SCAN": 0.61, "PBEsol": 0.36, "RPBE": 0.37}, "at_this_coverage": {"r²SCAN": {"J_m2": 0.12, "percent_of_the_clean_work": 3.4}}, "agreement": "The methods agree on the sign. In r²SCAN, PBEsol and RPBE it raises the work of this parting, which may not be the easiest. They span 0.25 eV, or 41% of the largest."}, "with_the_guest_on_the_face_of_the_other_material": "No value is given. That parting may be the easier one.", "notes_on_the_results": {"doubts": ["So its faces are metastable, and the value of a guest that disturbs them is unsure by up to about 3.6 eV."]}}, "structure": {"about": "The lowest form at the interface, relaxed in r²SCAN, in Å, from the guest outwards. The interface is normal to z.", "cell": [[9.515, 2.354, 0.0], [-6.797, 7.063, 0.0], [0.9, 0.048, 23.887]], "atoms": "P 0.00 0.00 0.00; O 0.70 -0.46 1.31; O -1.33 0.74 0.51; Ir -0.44 -1.30 -1.72; Ir 0.93 1.10 -1.67; Ir -1.85 1.06 -1.73; Si 1.72 -1.75 1.50; Si -1.38 2.22 1.32; O 0.05 2.35 2.00; O 1.93 -2.47 0.07; Ir 2.33 -1.32 -1.67; O -3.14 -1.39 0.37; O -1.63 -2.16 2.38; O -1.63 3.36 0.21; Ir -3.15 -1.30 -1.61; Ir -0.49 3.44 -1.64; O 0.98 -2.76 2.49; O 3.07 -1.14 2.07; O 0.96 0.50 3.74; Si 1.10 2.00 3.18; O 3.70 1.28 0.39; O -2.53 1.90 2.37; Si -2.65 -2.67 1.23; Ir 0.93 -0.49 -3.87; Ir 0.98 -3.61 -1.67; Ir 3.65 1.10 -1.58; O -1.84 -3.71 0.29; O 2.36 3.53 0.32; O 2.59 2.19 2.61; Si -0.43 -2.70 3.30; Ir -1.81 -0.50 -3.87; Ir -0.42 1.87 -3.86; Ir -1.79 -3.63 -1.65; Si 3.33 2.62 1.23; Ir 2.29 3.45 -1.63; O -0.29 -1.66 4.52; Ir -0.45 -2.88 -3.84; Ir 2.31 1.89 -3.82; Ir -4.49 1.11 -1.70; Ir -3.12 3.41 -1.72; Si 0.18 -0.20 4.96; Si -3.91 1.34 2.97; Ir 3.63 -0.46 -3.80; O -3.80 -0.09 3.71; Ir -3.15 1.86 -3.86; Ir 2.30 -2.85 -3.86; O -4.93 1.18 1.73; O 0.77 2.99 4.40; Ir 4.98 -1.28 -1.72; Si 4.42 -1.23 2.95; O -1.10 0.70 5.34; Ir -3.14 -2.84 -3.83; O -0.69 -4.19 3.83; Ir 0.91 4.21 -3.77; Ir -4.52 -0.52 -3.79; O 4.45 -0.05 4.03; Ir -0.43 0.30 -6.06; O 5.67 -1.13 1.96; O 4.37 -2.66 3.71; O 1.17 -0.31 6.23; O -4.24 2.45 4.11; Ir 0.93 -2.05 -6.05; Ir 2.29 0.30 -6.03; O 2.46 -2.47 5.54; Si -4.39 -1.15 4.78; Ir -1.79 -2.06 -6.04; Ir 0.93 2.65 -6.03; O -3.12 -1.65 5.66; Si 1.35 4.36 5.01; Ir -3.16 0.31 -6.05; Ir -1.80 2.66 -6.05; Si 3.48 -3.46 4.80; Si -1.45 1.77 6.50; Ir 5.02 -2.83 -3.88; O -2.29 2.99 5.87; O 3.95 1.84 5.68; Si 2.12 -1.50 6.78; Ir -5.90 1.87 -3.80; Ir 3.64 -2.06 -6.04; Ir -0.43 -4.43 -6.06; O -0.10 2.28 7.22; O -1.01 -2.78 6.97; Si -2.56 -2.89 6.52; Ir 5.00 0.32 -6.05; Ir -4.52 2.66 -6.05; O -2.35 1.03 7.60; Si 3.34 2.83 6.80; O 3.49 -0.87 7.34; Ir -0.44 -1.27 -8.26; O 1.36 -2.29 7.95; Ir 0.91 1.09 -8.28; Ir -5.87 0.31 -6.05; O 2.41 2.03 7.86; Ir -1.80 1.09 -8.28; Ir 2.28 -1.25 -8.26; Si 0.91 1.90 8.43; Si -0.13 -2.82 8.33; Ir -3.15 -1.27 -8.28; Ir -0.43 3.45 -8.26; Ir 6.36 -2.05 -6.05; Ir 0.91 -3.62 -8.27; Ir 3.64 1.09 -8.24; O 6.90 -1.88 5.63; O -4.95 1.17 7.55; Ir -1.79 -3.61 -8.27; O 0.63 0.50 9.19; Si -3.66 1.32 8.47; Ir -4.52 1.09 -8.25; O -7.05 1.64 6.11; Ir -3.16 3.45 -8.28; O -0.94 -1.81 9.31; Si 4.61 -0.87 8.49; Ir 5.00 -1.26 -8.27; O 6.06 -0.66 7.84; O 0.08 -4.21 9.15; O 0.62 3.08 9.58; O -3.63 0.17 9.65; O -3.66 2.73 9.25; O 4.37 0.38 9.52; Ir 0.92 -0.44 -10.51; Ir -0.44 1.88 -10.45; O 4.66 -2.23 9.35; Ir -1.80 -0.45 -10.53; Ir -0.45 -2.81 -10.50; Ir 2.27 1.91 -10.51; Ir -7.24 1.09 -8.27; Ir 3.63 -0.48 -10.43; Ir 2.26 -2.83 -10.47; Ir -3.16 1.90 -10.52; Ir 0.50 0.37 11.18; Ir -3.16 -2.80 -10.52; Ir 0.94 4.26 -10.47; Ir -4.52 -0.46 -10.42; Ir -0.92 -1.95 11.23; Ir -2.31 0.36 11.26; Ir 1.82 -1.97 11.28; Ir -0.85 2.70 11.26; Ir 3.20 0.34 11.23; Ir 1.82 2.74 11.26; Ir 5.00 -2.82 -10.44; Ir 0.41 -4.30 11.14; Ir -3.65 2.75 11.22; Ir -5.89 1.91 -10.53; Ir -4.97 0.37 11.27; Ir 4.54 -2.04 11.30; Ir 5.84 0.31 11.28; Ir 7.25 -1.96 11.31"}, "notes_on_the_results": {"doubts": ["A form that counts at the interface moves three or more of the host's atoms by over 0.6 Å in this narrow cell, so its energy may depend on the coverage. "]}, "run_times": ["relaxations with the learned potential PET-MAD, which propose the guest's sites, 3 runs (108 to 146 atoms): 138 to 1,342 s each on 16 vCPUs (AMD EPYC, AMD EPYC 9755).", "r²SCAN relaxation, 3 runs (108 to 109 atoms): 135 to 470 s each on 8 vCPUs (AMD EPYC).", "r²SCAN single point, with a search for lower electronic states, in the DFT code (108 atoms): 302 s on 16 vCPUs (AMD EPYC).", "r²SCAN single point, with a search for lower electronic states, in the DFT code, 8 runs (108 to 147 atoms): 38 to 72 s each on one H200.", "PBEsol stresses of the perfect crystal, for its lattice, in the DFT code (1 atoms): 5 s on 16 vCPUs (AMD EPYC).", "PBEsol single point, with a search for lower electronic states, in the DFT code, 4 runs (108 to 146 atoms): 22 to 30 s each on one H200.", "RPBE stresses of the perfect crystal, for its lattice, in the DFT code (1 atoms): 5 s on 16 vCPUs (AMD EPYC).", "RPBE single point, with a search for lower electronic states, in the DFT code (108 atoms): 23 s on one H200.", "RPBE single point, with a search for lower electronic states, in the DFT code, 6 runs (108 to 147 atoms): 25 to 38 s each on one H100.", "r²SCAN relaxation, 7 runs (146 to 147 atoms): 18 to 29 s each on one H100.", "r²SCAN relaxation, 8 runs (146 to 147 atoms): 482 to 972 s each on 16 vCPUs (AMD EPYC, AMD EPYC 9755, Intel Xeon).", "r²SCAN relaxation, 6 runs (146 atoms): 20 to 37 s each on one H200.", "r²SCAN single point, with a search for lower electronic states, in the DFT code, 4 runs (147 atoms): 50 to 77 s each on one H100.", "PBEsol single point, with a search for lower electronic states, in the DFT code, 3 runs (147 atoms): 23 to 34 s each on one H100."]}